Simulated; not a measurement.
{"material": "amorphous SiO₂/largely crystalline HfO₂ with an oxide layer of Ac", "family": "dipole layers between amorphous silica and largely crystalline hafnia", "design": {"dopant": "Ac", "codopant": null, "share": 50}, "added_cations_1e14_per_cm2": {"Ac": 7.26}, "method": "Learned potentials made this structure. NEP89 quenched the two films, and PET-MAD relaxed them, and then, with every mass set to 25 u, melted the middle of the stack at 5000 K, held it at 3200 K for 4.5 ps, cooled it to 1400 K in 9 ps and then to 100 K, and relaxed it. r²SCAN at 500 eV (PAW, Γ point, dipole correction) then relaxed it for up to 12 steps, towards 0.12 eV/Å. Atoms tagged 0 stayed where the potentials put them, and those tagged 2 moved as one body. The undoped stacks' and crystalline oxides' values were calculated beforehand in the DFT code, with the same PAW files. A threshold shift is the vacuum step of a blank, which is the same stack with a layer of HfO₂, less this stack's.", "check_against_measurements": "This method missed its check: for six elements, differences between mean shifts were 0.32 V off, where 0.25 was allowed and predicting no change gives 0.44. That supports a large change's direction, and not its size. The other quantities are unchecked. No measured shift was compared for Ac.", "limits": "There is no silicon channel, gate metal or fixed charge, and the layer was put at the interface by hand. The potentials have no explicit long-range electrostatics. PET-MAD's energies favour large dipoles more than r²SCAN's do, so it probably exaggerates differences between layers. The slab's free faces can set its gap. The melt's height is fixed by an assumed volume for each oxide, which the added thickness mostly repeats.", "note": "This is one small glass. Its step scatters from glass to glass by 0.6 to 1.2 V, depending on the layer, so only the mean of many is a prediction. A state's shares are as the DFT code divides it among the atoms, and another division would give other shares.", "zero_of_the_shifts": "The blank only adds HfO₂ to HfO₂, which should shift nothing, yet its vacuum step lies 0.26 ± 0.05 V from that of the stack with no layer, for an unknown cause. So the zero of these shifts is unsure by about that much, and those from the blank were mostly more negative than the measured ones.", "threshold_shift_of_all_cells_V": {"mean": -0.705, "standard_error": 0.076, "cells": 128, "mean_from_the_stack_with_no_layer": -0.44}, "r2SCAN": {"vacuum_step_hafnia_less_silica_eV": -0.221, "slab_gap_eV": 4.149, "highest_filled_state_shares": {"O": 0.94, "Si": 0.0, "Hf": 0.03, "Ac": 0.02}, "lowest_empty_state_shares": {"O": 0.67, "Si": 0.09, "Hf": 0.03, "Ac": 0.22}, "threshold_shift_V": -1.196, "largest_force_left_eV_per_angstrom": 0.103, "dopants": {"Ac": {"effective_coordination_number": 5.82, "oxygen_bond_angstrom": 2.545, "share_of_its_oxygens_on_Si": 0.63, "share_of_its_oxygens_on_Hf": 0.34}}, "Si_O_Si_bridges": 41, "oxygens_on_one_Si": 14, "O_O_bonds": 0}, "structure_from_the_learned_potentials": {"cell_angstrom": [10.5, 10.5, 30.0], "elements": "O O O O O O Si O O O O O Si Si O O Si O O Si O O Si Si O O O Si O Si Si O O O O O Si O O O Si O O Si Si Si O Si Si Si Si Si O O Si Si O O O O O Si O O Si O O O O O O O Hf O Hf Hf O Hf Hf Hf O Hf O O O O O O O Hf Hf O Hf Hf O O O O Hf O O O Hf O O O O Hf O O O O O Hf O O O Hf Hf Hf O Hf O O O Hf Hf O O O O O O O O O O Hf Hf O O O Hf O Ac Ac O Ac Ac O O O Ac O Ac O O O O O O Ac Ac O", "tags": "11011101000011110100001111110101011001101010001011111001111110011000000121112121222212212121211121221121211211122111211112222122112212222121112211111111111111111111", "positions_angstrom": [[8.249, 3.995, 11.528], [3.716, 9.194, 12.992], [5.738, 10.232, 6.345], [3.662, 5.876, 13.5], [2.422, 3.958, 12.052], [3.972, 10.122, 10.642], [6.43, 6.566, 7.573], [0.307, 3.731, 13.505], [1.25, 0.537, 7.458], [0.655, 1.933, 5.338], [3.642, 8.702, 6.783], [6.142, 5.999, 9.095], [4.874, 2.33, 11.828], [4.988, 6.66, 10.095], [10.072, 1.202, 9.109], [6.118, 9.959, 12.425], [0.728, 7.141, 7.974], [0.31, 2.96, 10.99], [9.621, 7.134, 5.427], [8.644, 1.46, 8.312], [10.139, 5.967, 7.731], [3.02, 0.403, 5.665], [3.697, 4.905, 12.218], [10.397, 2.944, 14.868], [7.011, 9.898, 19.149], [8.727, 1.292, 11.864], [8.859, 6.574, 11.135], [0.812, 4.067, 11.994], [0.461, 9.756, 5.232], [8.005, 5.523, 12.072], [0.999, 1.764, 8.495], [4.078, 5.531, 10.799], [2.16, 6.698, 7.322], [0.669, 7.265, 9.607], [6.463, 2.084, 11.834], [4.944, 6.432, 6.859], [1.363, 0.512, 5.841], [7.858, 2.324, 9.472], [9.471, 1.626, 14.59], [7.773, 0.113, 8.086], [3.689, 0.88, 9.679], [8.379, 9.39, 5.916], [3.924, 1.35, 12.687], [7.14, 9.61, 6.973], [4.124, 10.233, 6.722], [3.674, 7.267, 7.494], [4.439, 2.193, 10.269], [10.28, 2.947, 6.322], [10.437, 7.026, 11.049], [7.191, 7.448, 17.003], [3.302, 0.187, 13.676], [7.907, 2.466, 11.106], [0.64, 5.708, 11.783], [0.056, 8.493, 7.379], [9.87, 8.713, 5.926], [4.863, 9.273, 11.763], [1.126, 2.457, 15.76], [0.263, 8.348, 11.93], [4.806, 3.761, 12.587], [7.954, 6.135, 16.159], [9.47, 4.118, 15.655], [9.252, 5.818, 6.375], [8.962, 2.128, 6.86], [5.284, 7.857, 11.139], [9.209, 5.683, 15.152], [9.746, 4.379, 5.731], [3.961, 7.389, 9.089], [6.796, 8.162, 7.636], [7.65, 5.815, 6.781], [4.055, 0.388, 8.216], [0.745, 3.134, 7.638], [2.107, 1.409, 9.66], [5.29, 6.737, 23.238], [8.765, 4.321, 20.909], [5.361, 0.575, 19.498], [8.894, 5.789, 19.461], [5.29, 2.853, 24.711], [7.038, 8.445, 20.604], [3.54, 4.149, 24.341], [1.797, 0.48, 19.452], [1.79, 2.854, 24.713], [7.042, 9.4, 24.338], [0.04, 0.371, 22.952], [7.04, 2.9, 22.756], [7.164, 4.743, 18.91], [5.293, 8.106, 24.709], [5.29, 0.046, 24.763], [3.506, 1.798, 19.235], [3.538, 2.899, 22.756], [1.72, 5.736, 19.492], [3.54, 9.4, 24.338], [8.854, 9.507, 20.828], [7.038, 4.15, 24.341], [0.005, 3.124, 20.654], [5.334, 9.56, 21.001], [1.758, 4.313, 20.926], [3.54, 0.372, 22.949], [5.296, 0.945, 17.439], [8.788, 6.736, 23.239], [0.044, 8.15, 22.752], [1.845, 9.467, 20.797], [8.839, 1.767, 21.081], [0.041, 9.397, 24.34], [1.787, 1.77, 21.123], [3.542, 5.622, 22.952], [0.116, 7.031, 19.145], [5.283, 1.871, 21.127], [1.79, 6.736, 23.236], [0.131, 1.773, 19.18], [0.064, 9.791, 18.933], [2.137, 8.645, 15.724], [8.791, 8.105, 24.71], [8.79, 0.046, 24.768], [6.98, 3.338, 20.709], [7.136, 8.732, 16.059], [1.688, 0.187, 13.642], [0.041, 2.897, 22.759], [8.838, 0.509, 19.369], [0.082, 8.44, 20.605], [3.47, 3.18, 20.672], [8.782, 0.88, 17.338], [5.292, 1.486, 23.238], [3.542, 8.149, 22.754], [1.79, 5.295, 24.764], [5.29, 5.296, 24.765], [5.008, 5.447, 18.657], [1.79, 1.486, 23.24], [8.792, 2.855, 24.714], [5.637, 6.915, 17.196], [5.202, 4.274, 16.983], [8.787, 5.296, 24.767], [7.039, 5.622, 22.951], [1.858, 6.977, 21.096], [7.044, 8.15, 22.753], [1.79, 8.104, 24.708], [7.043, 0.374, 22.951], [1.791, 0.045, 24.766], [3.686, 8.288, 20.608], [0.039, 4.15, 24.343], [3.43, 6.932, 18.962], [5.433, 7.04, 20.77], [8.719, 6.993, 21.059], [8.792, 1.487, 23.242], [0.038, 5.622, 22.953], [7.462, 2.881, 17.093], [0.392, 0.589, 11.64], [3.745, 9.705, 19.106], [0.285, 10.445, 16.281], [3.462, 2.425, 16.81], [6.474, 5.831, 12.297], [4.031, 0.432, 15.07], [7.8, 7.4, 18.539], [7.197, 0.7, 14.061], [2.171, 0.459, 17.423], [1.734, 7.488, 13.84], [5.174, 4.328, 20.437], [3.186, 4.399, 18.762], [10.44, 6.656, 15.151], [6.528, 2.824, 14.845], [7.07, 1.969, 19.271], [8.509, 5.538, 13.675], [5.9, 5.147, 14.57], [4.181, 9.146, 16.803], [10.489, 4.547, 19.046]]}, "structure_after_r2SCAN": {"cell_angstrom": [10.5, 10.5, 30.0], "elements": "O O O O O O Si O O O O O Si Si O O Si O O Si O O Si Si O O O Si O Si Si O O O O O Si O O O Si O O Si Si Si O Si Si Si Si Si O O Si Si O O O O O Si O O Si O O O O O O O Hf O Hf Hf O Hf Hf Hf O Hf O O O O O O O Hf Hf O Hf Hf O O O O Hf O O O Hf O O O O Hf O O O O O Hf O O O Hf Hf Hf O Hf O O O Hf Hf O O O O O O O O O O Hf Hf O O O Hf O Ac Ac O Ac Ac O O O Ac O Ac O O O O O O Ac Ac O", "tags": "11011101000011110100001111110101011001101010001011111001111110011000000121112121222212212121211121221121211211122111211112222122112212222121112211111111111111111111", "positions_angstrom": [[8.37, 4.102, 11.311], [4.103, 9.223, 12.93], [5.738, 10.232, 6.345], [3.82, 5.845, 13.593], [2.598, 3.997, 11.938], [4.142, 10.189, 10.61], [6.43, 6.566, 7.573], [0.462, 3.456, 13.11], [1.25, 0.537, 7.458], [0.655, 1.933, 5.338], [3.642, 8.702, 6.783], [6.142, 5.999, 9.095], [4.988, 2.409, 11.735], [5.064, 6.748, 10.086], [10.07, 1.183, 9.09], [6.428, 10.088, 12.248], [0.728, 7.141, 7.974], [0.538, 3.172, 10.57], [9.621, 7.134, 5.427], [8.644, 1.46, 8.312], [10.139, 5.967, 7.731], [3.02, 0.403, 5.665], [3.836, 4.949, 12.264], [10.777, 2.903, 14.637], [7.693, 10.136, 19.015], [8.861, 1.462, 11.806], [9.027, 6.678, 11.024], [1.005, 4.145, 11.72], [0.461, 9.756, 5.232], [8.177, 5.604, 11.918], [0.999, 1.764, 8.495], [4.153, 5.734, 10.915], [2.16, 6.698, 7.322], [0.786, 7.313, 9.575], [6.56, 2.17, 11.714], [4.944, 6.432, 6.859], [1.363, 0.512, 5.841], [7.855, 2.378, 9.392], [9.902, 1.527, 14.454], [7.773, 0.113, 8.086], [3.741, 0.926, 9.669], [8.379, 9.39, 5.916], [4.033, 1.418, 12.582], [7.14, 9.61, 6.973], [4.124, 10.233, 6.722], [3.674, 7.267, 7.494], [4.483, 2.276, 10.187], [10.28, 2.947, 6.322], [10.598, 7.122, 11.039], [7.791, 7.601, 16.756], [3.648, 0.198, 13.608], [7.987, 2.558, 11.019], [0.814, 5.785, 11.736], [0.056, 8.493, 7.379], [9.87, 8.713, 5.926], [5.161, 9.384, 11.645], [1.613, 2.566, 15.444], [0.441, 8.434, 11.906], [4.968, 3.819, 12.533], [8.382, 6.19, 15.939], [9.886, 4.124, 15.377], [9.252, 5.818, 6.375], [8.962, 2.128, 6.86], [5.562, 8.004, 10.945], [9.578, 5.692, 14.898], [9.746, 4.379, 5.731], [3.961, 7.389, 9.089], [6.796, 8.162, 7.636], [7.65, 5.815, 6.781], [4.055, 0.388, 8.216], [0.745, 3.134, 7.638], [2.139, 1.358, 9.64], [6.0, 7.037, 23.085], [9.456, 4.598, 20.734], [6.039, 0.836, 19.329], [9.577, 6.053, 19.271], [5.999, 3.153, 24.558], [7.716, 8.73, 20.48], [4.249, 4.449, 24.188], [2.481, 0.741, 19.308], [2.5, 3.153, 24.561], [7.751, 9.7, 24.186], [0.75, 0.67, 22.8], [7.749, 3.199, 22.604], [7.809, 4.993, 18.783], [6.002, 8.405, 24.556], [5.999, 0.345, 24.61], [4.182, 2.063, 19.046], [4.248, 3.198, 22.603], [2.402, 6.006, 19.362], [4.25, 9.699, 24.186], [9.529, 9.779, 20.723], [7.747, 4.449, 24.188], [0.694, 3.408, 20.495], [6.02, 9.848, 20.867], [2.438, 4.595, 20.807], [4.25, 0.671, 22.796], [5.977, 1.177, 17.268], [9.498, 7.035, 23.086], [0.753, 8.449, 22.6], [2.523, 9.742, 20.668], [9.542, 2.06, 20.951], [0.75, 9.697, 24.187], [2.501, 2.046, 20.976], [4.251, 5.922, 22.799], [0.805, 7.306, 19.004], [5.954, 2.145, 20.971], [2.499, 7.035, 23.084], [0.83, 2.039, 19.05], [0.728, 10.052, 18.831], [2.612, 8.659, 15.735], [9.5, 8.404, 24.557], [9.499, 0.346, 24.615], [7.657, 3.63, 20.546], [7.761, 8.875, 15.785], [2.039, 0.077, 13.666], [0.751, 3.197, 22.606], [9.504, 0.781, 19.262], [0.758, 8.712, 20.453], [4.142, 3.44, 20.502], [9.401, 1.112, 17.271], [6.001, 1.786, 23.086], [4.251, 8.448, 22.601], [2.499, 5.595, 24.611], [5.999, 5.595, 24.613], [5.662, 5.684, 18.527], [2.5, 1.785, 23.088], [9.501, 3.154, 24.561], [6.229, 7.143, 17.041], [5.781, 4.477, 16.918], [9.496, 5.595, 24.614], [7.748, 5.921, 22.798], [2.553, 7.26, 20.957], [7.753, 8.45, 22.6], [2.499, 8.403, 24.555], [7.752, 0.673, 22.798], [2.501, 0.344, 24.614], [4.365, 8.565, 20.476], [0.749, 4.449, 24.19], [4.122, 7.215, 18.834], [6.125, 7.323, 20.672], [9.399, 7.263, 20.876], [9.502, 1.786, 23.089], [0.747, 5.921, 22.8], [7.968, 3.04, 16.92], [0.558, 0.868, 11.777], [4.409, 9.983, 19.002], [0.811, 10.529, 16.204], [4.052, 2.586, 16.586], [6.664, 5.951, 12.188], [4.567, 0.478, 14.886], [8.52, 7.596, 18.229], [7.409, 0.692, 14.085], [2.8, 0.642, 17.276], [2.082, 7.659, 13.731], [5.836, 4.603, 20.319], [3.832, 4.663, 18.653], [10.818, 6.637, 14.898], [6.79, 2.922, 14.754], [7.75, 2.213, 19.163], [8.784, 5.543, 13.478], [6.211, 5.244, 14.482], [4.644, 9.248, 16.736], [11.192, 4.821, 18.895]]}, "run_times": ["melt and quench of 2 cells with the learned potential PET-MAD, 64 runs (164 atoms): 2,915 to 5,634 s each on 4 vCPUs (AMD EPYC, Intel Xeon).", "r²SCAN relaxation, 128 runs (164 atoms): 361 to 2,056 s each on 16 vCPUs (AMD EPYC, Intel Xeon).", "HSE06 single point, 4 runs (164 atoms): 862 to 1,192 s each on 16 vCPUs (AMD EPYC)."]}